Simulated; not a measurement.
{"formula": "Ta2BAs", "space_group": "P6_3/mmc", "property": "optical response and colour of a metal", "method": {"name": "r²SCAN", "program": "dft", "known_error": "In our tests on 21 metals, its reflectance near 633 nm missed the measured one by 4 percentage points in the median, but by 19 to 28 in copper, TiN and AuAl₂, and in an earlier test by 38 in VN."}, "notes": ["The spectrum is that of independent particles, without local fields or spin–orbit coupling. The free electrons' damping isn't calculated, but taken as 0.1 eV. The transitions between bands are smeared by 0.1 eV, and their lifetimes, which would smooth peaks and dips, are left out.", "A reflectance is a flat surface's at normal incidence, and the colour is that of its mirror reflection in daylight. They and ε are means over polarisations. The film is free-standing and has that mean ε, and the sunlight is AM1.5G. The sphere is far smaller than the wavelength, and a value for a range is a mean over photon energy. The dip is the lowest clear local minimum from 390 to 750 nm, and its place is only rough.", "The lowest plasmon is taken as the first energy at which ε₁ rises through zero with an ε₂ under 2, or under 5 if that zero is sharp. The strongest peak of energy loss can lie far higher. Over 8 eV ε₁ often grazes zero, so the plasmon can be many eV wide, and another zero could have counted. Its energy hasn't been tested against measurement."], "values": {"unscreened_plasma_energy_of_free_electrons_eV": 2.94, "least_unscreened_plasma_energy_over_polarisations_eV": 2.8, "polarisation_of_plasmon_and_onset": "along c", "lowest_plasmon_eV": 21.56, "interband_onset_eV": null, "reflectance_percent": {"450 nm": 41, "550 nm": 46, "633 nm": 50, "650 nm": 51}, "permittivity_at_633_nm": {"ε1": 2.4, "ε2": 19}, "dip_in_reflectance": {"wavelength_nm": 460, "reflectance_percent": 40}, "interband_ε2": {"0.5 eV": 48, "0.75 eV": 41, "1 eV": 38, "1.25 eV": 31, "1.5 eV": 26, "2 eV": 18, "3 eV": 14, "5 eV": 15}, "colour_CIELAB": {"L*": 74, "a*": 2, "b*": 6, "C*": 6}, "sunlight_absorbed_by_an_opaque_piece_percent": 48, "daylight_through_a_10_nm_film_percent": 28, "width_of_hyperbolic_range_eV": 0.0, "absorption_of_a_small_sphere_in_water_um2_per_um3": {"400 to 700 nm": 12, "700 to 1350 nm": 4.9}, "mean_interband_ε2_from_800_to_2500_nm": 36}, "structure": {"cell": {"a": 3.377, "c": 11.905}, "sites": [["Ta", "4f", "1/3", "2/3", 0.5996], ["B", "2a", 0, 0, 0], ["As", "2c", "1/3", "2/3", 0.25]], "relaxed_in": "r²SCAN", "starting_structure": "a calculated one from the Open Quantum Materials Database"}, "ground_state": {"method": "r²SCAN", "program": "dft", "energy_above_hull_meV_per_atom": 0, "magnetic_order": "none"}, "notes_on_the_results": {"notes": ["The free electrons' plasma energy is 2.94 eV (2.8 across c and 3.2 along c). The plasmon is given for light polarised along c, where the crystal conducts best. That polarisation's ε₁ first rises through zero at 0.41 eV, but with an ε₂ of 69 that is too damped to count as a plasmon. The lowest zero that is sharp, or has little loss, is the plasmon at 21.56 eV.", "Up to 8 eV, the mean ε₂ of the transitions between bands has a local peak of 15 at 4.5 eV. For light polarised along c, the ε₂ of the transitions between bands is already over 1 at 0.3 eV, the lowest energy that is looked at, so no onset is given. A clear window, in which it stays under 1 just above the plasmon, is looked for only where the plasmon lies under 5 eV.", "At 633 nm, by axis, ε is 4.7 + 16i across c and −2.3 + 25i along c. Depending on the polarisation, it reflects 46% across c and 59% along c, a contrast of 13 points.", "The absorption of a small sphere of it in water has no strong, clear peak between 0.5 and 5 eV, but rises to 32 μm² per μm³ by 5 eV. The sphere's plasmon needs ε₁ near −3.5 and a small ε₂.", "From 5.16 eV to 6.29 eV, ε₁ is negative for one polarisation and positive for another, and that is the widest of several such stretches. But to count as hyperbolic it has to be larger in size than ε₂ in both, and no such range is 0.05 eV wide. Within that stretch it comes nearest at 5.48 eV, where ε is −2.7 + 15i across c and 2.5 + 13i along c."]}, "run_times": {"this_property": ["r²SCAN single point with independent-particle optics (8 atoms, 676 k-points, 103 bands, k·p interpolation between the k-points): 60 s on 4 vCPUs (AMD EPYC)."]}}